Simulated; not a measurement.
{"formula": "Zr7Ni10", "space_group": "Cmce", "property": "Bader charges", "method": {"name": "r²SCAN, with Bader's analysis of the density", "program": "our DFT code", "known_error": "In our tests on over 100 crystals, our DFT code's and VASP's mean charges of an element differed by 0.01 e in the median, and by about 0.3 e at most, in perchlorates, where our DFT code's match a calculation with all the electrons."}, "notes": ["Sites are numbered by element in the order of the structure's list, and are given only where an element's atoms differ by 0.05 e or more.", "A Bader charge is not an oxidation state: in a salt it's usually smaller, and in an alloy it also counts how the atoms share the space.", "Our own script averages the atoms' charges, and gives any maximum of the density on a bond between two like atoms of a non-metal or metalloid to those atoms.", "Electrons between the atoms, as in an electride, count as an atom's unless the density has a maximum there."], "structure": {"cell": {"a": 12.337, "b": 9.118, "c": 9.121}, "sites": [["Zr", "4a", 0, 0, 0], ["Zr", "8d", 0.3085, 0, 0], ["Zr", "8e", 0.25, 0.2482, 0.25], ["Zr", "8f", 0, 0.1861, 0.314], ["Ni", "8f", 0, 0.1069, 0.6058], ["Ni", "16g", 0.145, 0.0081, 0.7926], ["Ni", "16g", 0.1452, 0.2078, 0.0076]], "relaxed_in": "r²SCAN", "starting_structure": "a measured one from the Crystallography Open Database"}, "values": {"mean_charges_e": {"Zr": 1.48, "Ni": -1.04}, "charges_of_unlike_sites_e": {"Zr1": 1.42, "Zr2": 1.57, "Zr3": 1.44, "Zr4": 1.47, "Ni1": -0.8, "Ni2": -1.1, "Ni3": -1.1}, "mean_basin_volumes_Å3": {"Zr": 13.7, "Ni": 16.1}}, "ground_state": {"method": "r²SCAN", "program": "our DFT code", "energy_above_hull_meV_per_atom": 19, "magnetic_order": "none"}, "run_times": {"this_property": ["Our DFT code, r²SCAN single point with Bader charges (34 atoms, 192 k-points): 81 s on 16 vCPUs (AMD EPYC)."]}}